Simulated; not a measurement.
{"material": "Fm-3m YSe(100) on Pm-3m LuMg(100)", "family": "joints between two conductors", "design": {"substrate": "LuMg", "film": "YSe", "fit": 1}, "method": "One abrupt interface between two stoichiometric slabs in vacuum, at 0 K, with the film strained to the substrate. Indices are on the axes of each space group's standard setting. Each crystal was relaxed beforehand in r²SCAN+rVV10 in VASP. The learned potential PET-MAD ranked its faces and endings, and with D3 chose the arrangement, and but for magnetic metals and some other magnets set the film's thinning and inner displacements and each slab's far face, which DFT holds as they are. r²SCAN+rVV10 in our DFT code (PAW, 480 eV, dipole correction) relaxed up to 6 Å on each side of the interface, and the same atoms of each slab alone, for up to three pairs of endings. The values are those of the pair with the highest work of separation less the cost of its two cuts, which is the potential's less what the bare slabs gain in DFT.", "check_against_measurements": {"summary": "The works were compared with published values for 30 pairs. The 6 pairs of solid elements, whose values rest on estimated surface energies, were 0.27 J/m² off (root mean square), but the 24 of a metal on a carbide, nitride or boride, mostly measured as liquid drops and then raised by 28% (the median by which the solid metals' calculated surface energies exceed their liquids' measured surface tensions), were 1.3 J/m² too high on average, and their differences hardly beat predicting none (1.15 against 1.26 J/m²). The work functions of 41 faces, nearly all of elements, were 0.31 eV off, and 0.11 eV too low on average. Works between other compounds, and the distance, are unchecked. About a fifth of the library was added after this comparison: most of its magnets, ordered alloys and semimetals, every crystal of over 24 atoms, and those with Pr, Nd or a noble gas.", "properties": {"work of separation": {"bar": "missed, with an error in a change of 1.18 J/m², against a bar of 0.45 and 1.44 for predicting no change", "least_change_taken_as_resolved": "1.45 J/m²"}, "contact potential": {"bar": "missed, with an error in a change of 0.41 eV, against a bar of 0.30 and 0.82 for predicting no change", "least_change_taken_as_resolved": "0.45 eV"}}}, "known_limit": "Where our DFT code holds a lanthanide's 4f shell in the core, it uses pslibrary's PAW files with an added f projector. That projector was set by agreement with VASP, so a repeat in VASP isn't wholly independent.", "warnings": ["The 4f electrons of Lu are held in the core, as for a trivalent atom, by pslibrary's PAW files with an added f projector that was set by agreement with VASP.", "Nothing tests how far the two crystals would react in time, or whether this interface could be grown. Other faces, endings or oxygen contents can give very different values."], "substrate": {"formula": "LuMg", "space_group": "Pm-3m", "lattice_lengths_A": [3.71, 3.71, 3.71], "face": "(100)", "cells_in_the_ending": 1, "outer_planes_before_relaxing": "Lu, Mg at 1.9 Å", "on_the_relaxed_bare_face": "each element's outermost atom lies at a depth of 0.0 Å for Lu and 1.7 Å for Mg", "bare_work_function_eV": 3.23}, "film": {"formula": "YSe", "space_group": "Fm-3m", "lattice_lengths_A": [5.742, 5.742, 5.742], "face": "(100)", "cells_in_the_ending": 1, "outer_planes_before_relaxing": "YSe, YSe at 2.9 Å", "on_the_relaxed_bare_face": "each element's outermost atom lies at a depth of 0.0 Å for Se and 0.4 Å for Y", "note": "The lattice lengths are the unstrained crystal's, and the bare levels the strained film's.", "bare_work_function_eV": 2.59}, "fit": "4 cells of YSe(100) on 5 of LuMg(100), with [01-1] along [012], in 68.8 Å² and 80 atoms; the film is strained by +2.2% and +2.2% in the plane and −0.4% along its normal", "values": {"work_of_separation_J_per_m2": 1.34, "shortest_distance_across_A": 2.71, "contact_potential_eV": -0.65}, "standard_errors": {}, "definitions": {"work_of_separation_J_per_m2": "The energy to part the interface into two relaxed slabs, with the film still strained.", "shortest_distance_across_A": "The shortest distance between an atom of the substrate and one of the film.", "contact_potential_eV": "The film's work function less the substrate's, on the bare faces that join."}, "search": ["the learned potential PET-MAD, with D3's dispersion, relaxed 32 placings of 2 pairs of endings, and has a work of separation of 1.46 J/m² for this one", "LuMg ends, before relaxing and in one cell of its face, in Lu, Mg at 1.9 Å", "YSe ends, before relaxing and in one cell of its face, in YSe, YSe at 2.9 Å"], "other_endings": ["in the same DFT with LuMg ending in Mg, Lu at 1.9 Å, which ranks 0.53 J/m² behind: contact potential −0.97 eV and work of separation 0.81 J/m², with a bare work function of 3.55 eV for LuMg and Se–Mg nearest across (its joined cell's furthest atom, of Mg, moved 0.40 Å)"], "bonding": "shortest distance across 2.71 Å (Se–Lu, the film's atom first); contacts within 1.17 times their covalent radii and 0.7 Å of both atoms' shortest: Se–Lu 13.1 per nm² at 2.71–3.44 Å, Y–Lu 5.8 per nm² at 3.34 Å", "structure": {"cell_A": [[3.71, 7.419, 0.0], [-7.419, 3.71, 0.0], [0.0, 0.0, 40.32]], "symbols": "Mg Lu Mg Lu Mg Lu Mg Lu Mg Lu Mg Lu Mg Lu Mg Lu Mg Lu Mg Lu Mg Lu Mg Lu Mg Lu Mg Lu Mg Lu Mg Lu Mg Lu Mg Lu Mg Lu Mg Lu Y Se Y Se Y Se Y Se Y Se Y Se Y Se Y Se Y Se Y Se Y Se Y Se Y Se Y Se Y Se Y Se Y Se Y Se Y Se Y Se", "substrate_atoms": 40, "positions_from_the_learned_potential_A": [[-1.85, 5.56, 6.62], [-3.71, 3.71, 8.52], [-1.85, 5.56, 10.37], [-3.71, 3.71, 12.18], [-1.85, 5.56, 14.04], [-3.7, 3.67, 15.88], [-1.85, 5.56, 17.56], [-3.52, 3.6, 19.44], [-1.85, 9.27, 6.62], [-3.71, 7.42, 8.52], [-1.85, 9.27, 10.37], [-3.71, 7.42, 12.18], [-1.85, 9.27, 14.04], [-3.76, 7.41, 15.88], [-1.97, 9.3, 17.71], [-3.83, 7.22, 19.43], [-5.56, 5.56, 6.62], [-3.71, 11.13, 8.52], [-5.56, 5.56, 10.37], [0.0, 0.0, 12.18], [-5.56, 5.56, 14.04], [3.7, 7.42, 15.84], [-5.6, 5.45, 17.71], [3.7, 7.41, 19.59], [1.86, 5.56, 6.62], [0.0, 3.71, 8.52], [1.86, 5.56, 10.37], [0.0, 3.71, 12.18], [1.85, 5.56, 14.04], [0.04, 3.72, 15.88], [1.88, 5.67, 17.71], [0.11, 3.9, 19.44], [-1.85, 1.85, 6.62], [0.0, 7.42, 8.52], [-1.85, 1.85, 10.37], [0.0, 7.42, 12.18], [-1.85, 1.85, 14.04], [-0.01, 7.47, 15.88], [-1.74, 1.83, 17.71], [-0.19, 7.54, 19.43], [0.91, 6.47, 33.34], [3.7, 7.4, 33.7], [3.7, 7.4, 30.75], [0.92, 6.47, 30.63], [0.92, 6.47, 27.84], [3.7, 7.4, 27.84], [-3.71, 11.12, 25.04], [0.91, 6.48, 25.03], [1.0, 6.39, 22.23], [-3.72, 11.11, 22.28], [-0.94, 2.76, 33.34], [1.84, 3.69, 33.7], [1.84, 3.69, 30.75], [-0.94, 2.76, 30.63], [-0.94, 2.76, 27.84], [1.85, 3.69, 27.84], [1.85, 3.7, 24.9], [-0.94, 2.79, 25.03], [-1.04, 2.68, 22.23], [1.85, 3.71, 21.95], [-2.8, 8.33, 33.34], [-0.01, 9.26, 33.7], [-0.01, 9.26, 30.75], [-2.79, 8.33, 30.63], [-2.79, 8.33, 27.84], [-0.01, 9.26, 27.84], [-0.01, 9.26, 24.9], [-2.79, 8.33, 25.03], [-2.68, 8.41, 22.23], [-0.01, 9.26, 21.95], [-4.65, 4.62, 33.34], [-1.87, 5.55, 33.7], [-1.87, 5.55, 30.75], [-4.65, 4.62, 30.63], [-4.65, 4.62, 27.84], [-1.86, 5.55, 27.84], [-1.86, 5.56, 24.82], [-4.63, 4.63, 25.03], [-4.74, 4.74, 22.23], [-1.87, 5.55, 21.84]], "relaxed_positions_A": [[-1.85, 5.56, 6.62], [-3.71, 3.71, 8.52], [-1.85, 5.56, 10.37], [-3.71, 3.71, 12.18], [-1.85, 5.56, 14.04], [-3.7, 3.66, 15.85], [-1.85, 5.56, 17.53], [-3.48, 3.6, 19.4], [-1.85, 9.27, 6.62], [-3.71, 7.42, 8.52], [-1.85, 9.27, 10.37], [-3.71, 7.42, 12.18], [-1.85, 9.27, 14.04], [-3.76, 7.41, 15.85], [-1.99, 9.31, 17.65], [-3.82, 7.19, 19.39], [-5.56, 5.56, 6.62], [-3.71, 11.13, 8.52], [-5.56, 5.56, 10.37], [0.0, 0.0, 12.18], [-5.56, 5.56, 14.04], [3.71, 7.42, 15.77], [-5.6, 5.43, 17.65], [3.71, 7.42, 19.54], [1.86, 5.56, 6.62], [0.0, 3.71, 8.52], [1.86, 5.56, 10.37], [0.0, 3.71, 12.18], [1.85, 5.56, 14.04], [0.05, 3.72, 15.85], [1.89, 5.69, 17.65], [0.11, 3.94, 19.4], [-1.85, 1.85, 6.62], [0.0, 7.42, 8.52], [-1.85, 1.85, 10.37], [0.0, 7.42, 12.18], [-1.85, 1.85, 14.04], [-0.01, 7.47, 15.85], [-1.72, 1.82, 17.65], [-0.23, 7.53, 19.4], [0.92, 6.48, 33.36], [3.7, 7.41, 33.73], [3.7, 7.41, 30.78], [0.92, 6.48, 30.65], [0.92, 6.48, 27.86], [3.7, 7.41, 27.86], [-3.72, 11.12, 25.05], [0.92, 6.48, 25.06], [0.97, 6.4, 22.3], [-3.72, 11.12, 22.26], [-0.94, 2.77, 33.36], [1.85, 3.7, 33.73], [1.85, 3.7, 30.78], [-0.93, 2.77, 30.65], [-0.93, 2.77, 27.86], [1.85, 3.7, 27.86], [1.85, 3.7, 24.91], [-0.94, 2.78, 25.06], [-1.02, 2.72, 22.3], [1.85, 3.71, 21.95], [-2.79, 8.34, 33.36], [-0.01, 9.27, 33.73], [-0.01, 9.26, 30.78], [-2.79, 8.34, 30.65], [-2.79, 8.34, 27.86], [-0.01, 9.27, 27.86], [-0.01, 9.26, 24.91], [-2.79, 8.34, 25.06], [-2.7, 8.39, 22.3], [-0.01, 9.27, 21.95], [-4.65, 4.63, 33.36], [-1.86, 5.56, 33.73], [-1.86, 5.55, 30.78], [-4.64, 4.63, 30.65], [-4.64, 4.63, 27.86], [-1.86, 5.56, 27.86], [-1.86, 5.56, 24.8], [-4.64, 4.63, 25.06], [-4.69, 4.72, 22.3], [-1.86, 5.55, 21.69]], "largest_force_eV_per_A": 0.026}, "run_times": ["structure search with the learned potential PET-MAD and D3 (80 atoms): 81 s on 16 vCPUs (AMD EPYC).", "r²SCAN+rVV10 relaxation of a slab in our DFT code, 4 runs (40 to 80 atoms): 67 to 722 s each on 16 vCPUs (AMD EPYC, Intel Xeon).", "r²SCAN+rVV10 single point of a slab in our DFT code, 4 runs (40 to 80 atoms): 39 to 707 s each on 16 vCPUs (AMD EPYC, Intel Xeon).", "r²SCAN+rVV10 relaxation of a slab in our DFT code (40 atoms): 49 s on 16 vCPUs (Intel Xeon).", "r²SCAN+rVV10 single point of a slab in our DFT code (40 atoms): 29 s on 16 vCPUs (Intel Xeon)."]}